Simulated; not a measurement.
{"about": "The threshold displacement energy is the least kinetic energy that one atom of a crystal has to be given for a defect to be left behind. It decides which ions and electrons damage the crystal in plasma etching, ion implantation and electron microscopy, and it depends strongly on the direction of the kick.", "case": "Te, bonded to 6 Sb, in Sb2Te3 (tetradymite structure), kicked in one direction (about 3° off [1 1 −2 0], 45° from pointing at a bonded neighbour)", "series": ["Displacing Te, bonded to 6 Sb, in Sb2Te3 (tetradymite structure), as the kick's direction (indexed in hexagonal axes) changes", "Displacing an atom X, bonded to 6 A, in crystals A2X3 of the tetradymite structure, with the kick's direction fixed (about 3° off [1 1 −2 0], 45° from pointing at a bonded neighbour), as the crystal changes"], "method": "Born–Oppenheimer molecular dynamics in r²SCAN, in VASP (plane waves to 300 eV, the PAW files Sb, Te, one mean-value k-point, no spin, and Gaussian smearing of 0.1 eV), in a cell of 140 atoms at the lattice constants of r²SCAN+rVV10. One atom of the relaxed crystal is given the kick, and our own velocity Verlet integrator moves the atoms on VASP's forces. Friction on the half of the atoms that lie farthest from the kick stands in for the rest of the crystal. A trajectory ends once every atom is back on a site of its own element, though not necessarily its first one, or once the damage has stopped changing. What is left is then relaxed, and counts as damage if an atom is still out of place and the cell lies over 0.5 eV above the perfect one. The kick is raised in strides of 20%, or more while no atom gets far, and the first stride that leaves damage is halved. Where an atom first went over 1.8 bonds and came back, at under two thirds of the threshold, the kicks 9.5% on either side are tried too. This is the bulk crystal, in which the next layer stops an atom that would leave a monolayer.", "limits": "The nuclei are classical and start at rest, with no thermal or zero-point motion, which would blur the threshold. The electrons stay in their lowest state without spin, so excited states and doping play no part. The cell as a whole is neutral, though a vacancy and an interstitial in it can take opposite charges. Damage counts as lasting if it's still there at the end, however small the barrier to its healing, so much of it may not survive at room temperature. A stronger kick doesn't always leave more damage, and a narrow window of damage can be missed between the kicks that were tried, or below them.", "tests_of_the_method": "The cell's size, the friction and the rules for ending a trajectory were tested without DFT, on 180 thresholds in eight classical models of Si, diamond, SiC, GaN, CdTe, quartz and MgO, against longer runs in cells of about 4,000 atoms with no friction, and with the damage relaxed in both. Of the thresholds for any damage, 60% were the same and 86% within 20%, but 8% differed by over a factor of 1.5, and those for a vacancy and an interstitial did about as well. In the same models a search in steps of 9.5% found a lower window of damage in a tenth of the cases, a median 30% lower. The PAW files' errors at short range are from two free atoms' energy in r²SCAN, in VASP at 400 eV, less that with all electrons, in PySCF. Of 24 relaxed vacancy–interstitial pairs that were drawn at random (in Al2O3, AlN, GaAs, Ge, MgO, Si3N4, SiC, SiGe, SiO2), and run for 0.5 ps at about 250 K, 24 lasted. ", "lab_check": "In crystals of this sort these thresholds haven't been checked against measurements. In oxides, the same method's least thresholds for O came out 60% and 72% under two measured ones.", "crystal_in_r²SCAN": {"name": "Sb2Te3 (tetradymite structure)", "axes_in_which_directions_are_indexed_Å": {"a": [4.286, 0.0, 0.0], "b": [-2.143, 3.712, 0.0], "c": [0.0, 0.0, 31.085]}, "volume_per_atom_Å³": 32.96, "masses_Da": {"Sb": 121.76, "Te": 127.6}, "shortest_distance_between_the_supercell's_images_Å": 17.2, "the_struck_atom's_bonds_Å": {"Sb": [3.16, 3.16, 3.17, 3.17, 3.17, 3.18]}, "note": "The cell, and so its axes and volume, are r²SCAN+rVV10's.", "the_struck_atom's_Bader_charge": -0.49, "mean_Bader_charges": {"Sb": 0.59, "Te": -0.39}}, "direction": {"name": "about 3° off [1 1 −2 0], 45° from pointing at a bonded neighbour", "unit_vector": [0.46, 0.888, 0.026], "atoms_near_its_line": [{"element": "Sb", "ahead_Å": 2.03, "aside_Å": 2.44}, {"element": "Sb", "ahead_Å": 2.25, "aside_Å": 2.23}, {"element": "Te", "ahead_Å": 4.28, "aside_Å": 0.23}, {"element": "Sb", "ahead_Å": 4.34, "aside_Å": 3.09}]}, "threshold_displacement_energy_in_r²SCAN": {"for_any_lasting_damage": {"eV": 21.6, "between_eV": [20.6, 22.6]}, "for_a_vacancy_and_an_interstitial": {"eV": 21.6, "between_eV": [20.6, 22.6]}, "about": "Each is the middle of the two kicks that it lies between. The second needs an empty site: one that is left over when as many sites as possible are each given an atom of their own, within 0.8 of their shortest bond, or 0.65 for an atom of another element that has a nearer site. The second is usually sought up to three times the first, or 153 eV. The first also counts switched bonds and swapped atoms, if they cost over 0.5 eV. Either counts damage among any of the crystal's elements, and not only the struck one."}, "kicks_tried_in_r²SCAN": [{"kick_eV": 6.91, "outcome": "no damage: the crystal healed", "farthest_move_of_the_struck_atom_Å": 1.83, "most_kinetic_energy_of_another_atom_eV": 0.9, "fs": 346, "steps": 54, "drift_in_energy_as_percent_of_the_kick": -0.2}, {"kick_eV": 9.95, "outcome": "no damage: the crystal healed", "farthest_move_of_the_struck_atom_Å": 2.21, "most_kinetic_energy_of_another_atom_eV": 1.7, "fs": 446, "steps": 70, "drift_in_energy_as_percent_of_the_kick": -0.2}, {"kick_eV": 11.9, "outcome": "no damage: the crystal healed", "farthest_move_of_the_struck_atom_Å": 2.35, "most_kinetic_energy_of_another_atom_eV": 2.9, "fs": 497, "steps": 80, "drift_in_energy_as_percent_of_the_kick": 0.3}, {"kick_eV": 14.3, "outcome": "no damage: the crystal healed", "farthest_move_of_the_struck_atom_Å": 2.49, "most_kinetic_energy_of_another_atom_eV": 4.7, "fs": 904, "steps": 142, "drift_in_energy_as_percent_of_the_kick": -0.1}, {"kick_eV": 17.2, "outcome": "no damage: the crystal healed", "farthest_move_of_the_struck_atom_Å": 2.89, "most_kinetic_energy_of_another_atom_eV": 7.2, "fs": 748, "steps": 125, "drift_in_energy_as_percent_of_the_kick": -0.5}, {"kick_eV": 20.6, "outcome": "no damage: the crystal healed as it was relaxed", "farthest_move_of_the_struck_atom_Å": 3.67, "most_kinetic_energy_of_another_atom_eV": 10.3, "fs": 1525, "steps": 234, "drift_in_energy_as_percent_of_the_kick": -0.1}, {"kick_eV": 22.6, "outcome": "damage (empty sites: 1 Te; atoms between sites or sharing one: 1 Sb; atoms on another element's site: 1 Te)", "farthest_move_of_the_struck_atom_Å": 4.54, "most_kinetic_energy_of_another_atom_eV": 12.2, "stored_energy_eV": 3.93, "fs": 1587, "steps": 246, "drift_in_energy_as_percent_of_the_kick": -0.5}, {"kick_eV": 24.8, "outcome": "damage (empty sites: 1 Te; atoms between sites or sharing one: 1 Sb; atoms on another element's site: 1 Te)", "farthest_move_of_the_struck_atom_Å": 4.85, "most_kinetic_energy_of_another_atom_eV": 14.2, "stored_energy_eV": 3.74, "fs": 2379, "steps": 356, "drift_in_energy_as_percent_of_the_kick": 0.1}], "course_of_the_weakest_damaging_kick_in_r²SCAN": {"kick_eV": 22.6, "columns": ["fs", "the struck atom's distance from its site, Å", "its kinetic energy, eV", "the cell's potential energy, eV"], "rows": [[6.85, 0.4, 22.26, 0.34], [10.74, 0.62, 21.74, 0.85], [16.67, 0.96, 20.46, 2.12], [24.96, 1.41, 17.75, 4.67], [36.4, 1.96, 13.22, 8.13], [55.67, 2.57, 1.53, 10.61], [78.05, 2.7, 0.09, 7.57], [116.8, 2.79, 0.07, 11.15], [177.56, 2.96, 0.07, 13.83], [267.11, 3.09, 0.31, 14.57], [394.61, 3.4, 0.21, 12.94], [589.61, 4.03, 0.24, 10.79], [882.11, 4.06, 0.13, 9.0], [1324.61, 4.06, 0.04, 7.99]], "highest_potential_energy": {"eV": 14.66, "as_percent_of_the_kick": 65, "fs": 252.1, "the_struck_atom's_distance_from_its_site_Å": 3.08}, "most_kinetic_energy_of_another_atom": {"element": "Te", "eV": 12.15, "fs": 70.1}, "closest_approaches_Å": {"Sb–Sb": 2.91, "Sb–Te": 2.36, "Te–Te": 2.04}, "error_of_the_PAW_files_for_two_free_atoms_that_close_as_percent_of_the_kick": {"Sb–Te": 0.0, "Te–Te": 0.1}}, "what_it_leaves_in_r²SCAN": {"kick_eV": 22.6, "the_struck_atom_ends": "on another site of its own element, 4.2 Å from its start", "empty_sites": [{"element": "Te", "from_the_struck_atom's_site_Å": 0.0}], "atoms_out_of_place": 2, "those_atoms": [{"atom": "another Te (number 102)", "moved_Å": 3.61, "nearest_site": "Sb", "from_that_site_Å": 0.55, "from_the_nearest_empty_site_or_its_periodic_image_Å": 10.3, "neighbours_Å": [["Sb", 2.77], ["Te", 2.83], ["Te", 3.28], ["Te", 3.33], ["Te", 3.39]]}, {"atom": "another Sb (number 101)", "moved_Å": 2.63, "nearest_site": "Te", "from_that_site_Å": 2.38, "from_the_nearest_empty_site_or_its_periodic_image_Å": 9.08, "neighbours_Å": [["Te", 2.77], ["Te", 2.9], ["Te", 2.91], ["Te", 3.13]]}], "atoms_that_took_a_like_atom's_site": 2, "stored_energy_eV": 3.93, "stored_as_percent_of_the_kick": 17}, "energies_by_method": {"about": "Single points in VASP, without spin, on the r²SCAN structures from the kick of 22.6 eV, each less the perfect cell's energy in the same method. They show how far the methods agree on the energies behind the threshold, and aren't thresholds themselves.", "potential_energy_of_its_highest_frame": {"r²SCAN": {"eV": 14.66}, "PBEsol": {"eV": 13.14, "percent_over_r²SCAN": -10.4}, "RPBE": {"eV": 13.93, "percent_over_r²SCAN": -5.0}, "HSE06": {"eV": 13.94, "percent_over_r²SCAN": -4.9}, "with_other_settings": {"r²SCAN on four k-points": {"eV": 14.58, "percent_over_r²SCAN": -0.6}, "r²SCAN at 500 eV, with the PAW files Sb_d_GW, Te_GW": {"eV": 14.51, "percent_over_r²SCAN": -1.1}}, "the_methods_agree_on_its_sign": true}, "energy_stored_in_the_relaxed_damage": {"r²SCAN": {"eV": 3.93}, "PBEsol": {"eV": 3.65, "percent_over_r²SCAN": -7.2}, "RPBE": {"eV": 3.85, "percent_over_r²SCAN": -1.9}, "HSE06": {"eV": 3.47, "percent_over_r²SCAN": -11.6}, "with_other_settings": {"r²SCAN on four k-points": {"eV": 3.87, "percent_over_r²SCAN": -1.5}, "r²SCAN at 500 eV, with the PAW files Sb_d_GW, Te_GW": {"eV": 3.88, "percent_over_r²SCAN": -1.3}}, "the_methods_agree_on_its_sign": true}, "spin": "In r²SCAN, a start from parallel moments on the atoms around the damage finds no lower state with spin."}, "projectiles_from_r²SCAN's_threshold_for_any_damage": {"about": "The least energy with which each could hand a free atom of this element 21.6 eV, in one head-on collision. These aren't a real ion's thresholds: it loses energy on its way in and pushes on several atoms at once, but in a compound can hand on more by way of another element's atom.", "ions_eV": {"H": 694.0, "He": 183.0, "B": 75.0, "F": 47.9, "Ar": 29.7, "As": 23.2, "Xe": 21.6}, "electron_keV": 732.0}, "doubts": ["Some of these results are doubtful; see the notes after them."], "structures": {"about": "Lengths are in Å, positions are Cartesian, and atoms are counted from 0.", "primitive_cell": {"symbols": ["Sb", "Sb", "Te", "Te", "Te"], "cell": [[2.1429, 1.2372, 10.3616], [-2.1429, 1.2372, 10.3616], [0.0, -2.4744, 10.3616]], "positions": [[0.0, 0.0, 12.3389], [0.0, 0.0, 18.7458], [0.0, 0.0, 0.0], [0.0, 0.0, 6.6796], [0.0, 0.0, 24.4051]]}, "struck_atom_of_the_primitive_cell": 2, "supercell_in_primitive_vectors": [[-4, 1, 2], [0, 3, -4], [0, -4, 3]], "struck_atom_of_the_supercell": {"number": 2, "starts_at": [-2.142, -13.61, -20.718]}, "supercell_after_the_kick_of_22.6_eV": {"symbols": ["Sb", "Sb", "Te", "Te", "Te", "Sb", "Sb", "Te", "Te", "Te", "Sb", "Sb", "Te", "Te", "Te", "Sb", "Sb", "Te", "Te", "Te", "Sb", "Sb", "Te", "Te", "Te", "Sb", "Sb", "Te", "Te", "Te", "Sb", "Sb", "Te", "Te", "Te", "Sb", "Sb", "Te", "Te", "Te", "Sb", "Sb", "Te", "Te", "Te", "Sb", "Sb", "Te", "Te", "Te", "Sb", "Sb", "Te", "Te", "Te", "Sb", "Sb", "Te", "Te", "Te", "Sb", "Sb", "Te", "Te", "Te", "Sb", "Sb", "Te", "Te", "Te", "Sb", "Sb", "Te", "Te", "Te", "Sb", "Sb", "Te", "Te", "Te", "Sb", "Sb", "Te", "Te", "Te", "Sb", "Sb", "Te", "Te", "Te", "Sb", "Sb", "Te", "Te", "Te", "Sb", "Sb", "Te", "Te", "Te", "Sb", "Sb", "Te", "Te", "Te", "Sb", "Sb", "Te", "Te", "Te", "Sb", "Sb", "Te", "Te", "Te", "Sb", "Sb", "Te", "Te", "Te", "Sb", "Sb", "Te", "Te", "Te", "Sb", "Sb", "Te", "Te", "Te", "Sb", "Sb", "Te", "Te", "Te", "Sb", "Sb", "Te", "Te", "Te"], "cell": [[-10.7144, -8.6604, -10.3616], [-6.4286, 13.6091, -10.3616], [8.5715, -12.3719, -10.3616]], "positions": [[-2.15, -13.66, -8.37], [-2.24, -13.65, -2.0], [-0.08, -9.96, -20.71], [-2.11, -13.63, -13.98], [-2.15, -13.59, 3.79], [-4.27, -9.87, -8.32], [-4.33, -9.9, -2.01], [-4.27, -9.96, -20.74], [-4.26, -9.84, -14.01], [-4.24, -9.9, 3.6], [-6.53, -6.03, -8.25], [-6.45, -6.2, -1.98], [-6.45, -6.21, -20.73], [-6.41, -6.18, -14.0], [-6.33, -6.22, 3.69], [-6.35, -8.74, 1.99], [-6.42, -8.59, 8.41], [-6.4, -8.55, -10.3], [-6.45, -8.65, -3.69], [-6.45, -8.59, 14.06], [-9.06, -2.11, -8.44], [-8.55, -2.57, -1.96], [-8.52, -2.52, -20.67], [-8.57, -2.49, -14.13], [-8.52, -2.52, 3.7], [-8.55, -5.03, 2.12], [-8.6, -4.92, 8.35], [-8.61, -4.85, -10.35], [-8.6, -4.95, -3.68], [-8.61, -4.84, 14.04], [-10.66, 0.72, -8.42], [-10.7, 1.26, -1.94], [-10.68, 1.25, -20.65], [-10.73, 1.28, -14.15], [-10.67, 1.23, 3.66], [-2.29, -6.11, -8.44], [-2.18, -6.21, -1.96], [-2.16, -6.21, -20.75], [-2.15, -6.14, -14.05], [-2.1, -6.19, 3.65], [-2.15, -8.68, 1.97], [-2.16, -8.65, 8.35], [-2.15, -8.66, -10.36], [-2.18, -8.67, -3.67], [-2.27, -8.71, 13.85], [-4.42, -2.43, -8.37], [-4.3, -2.56, -1.96], [-4.26, -2.55, -20.77], [-4.31, -2.42, -14.04], [-4.26, -2.5, 3.67], [-4.24, -4.98, 1.97], [-4.33, -4.92, 8.36], [-4.34, -4.87, -10.39], [-4.35, -4.99, -3.68], [-4.39, -4.86, 13.95], [-6.42, 1.29, -8.42], [-6.44, 1.19, -2.04], [-6.42, 1.18, -20.73], [-6.62, 1.16, -13.92], [-6.41, 1.12, 3.54], [-6.42, -1.32, 1.93], [-6.5, -1.28, 8.52], [-6.55, -1.21, -10.39], [-6.42, -1.29, -3.69], [-6.45, -1.21, 14.05], [-8.58, 2.36, 1.84], [-8.7, 2.47, 8.5], [-6.28, 6.27, -10.51], [-8.59, 2.47, -3.69], [-8.59, 2.49, 14.03], [2.15, -8.62, 1.97], [2.13, -8.69, 8.34], [2.16, -8.69, -10.42], [1.92, -9.31, -3.95], [2.14, -8.68, 13.92], [-0.02, -2.43, -8.39], [0.04, -2.44, -1.99], [0.04, -2.48, -20.74], [0.0, -2.46, -14.04], [0.02, -2.5, 3.7], [0.03, -4.94, 1.95], [-0.03, -4.97, 8.43], [-0.04, -4.92, -10.4], [-0.53, -4.77, -3.96], [-0.03, -4.95, 13.97], [-2.16, 1.25, -8.37], [-2.15, 1.23, -1.91], [-2.13, 1.19, -20.75], [-2.18, 1.25, -13.97], [-2.13, 1.23, 3.66], [-2.13, -1.26, 2.0], [-2.16, -1.24, 8.39], [-2.16, -1.2, -10.38], [-2.1, -1.21, -3.63], [-2.15, -1.22, 14.05], [-4.25, 2.41, 1.86], [-4.28, 2.48, 8.37], [-4.33, 2.48, -10.32], [-4.29, 2.43, -3.69], [-4.32, 2.46, 14.09], [-6.48, 6.18, 1.81], [-6.83, 5.89, 5.8], [-3.78, 7.63, -12.36], [-6.46, 6.19, -3.69], [-6.44, 6.19, 14.05], [6.38, -8.66, 2.08], [6.42, -8.64, 8.28], [6.44, -8.63, -10.4], [6.4, -8.64, -3.65], [6.37, -8.59, 14.09], [4.31, -4.93, 2.05], [4.31, -4.96, 8.23], [4.28, -4.96, -10.4], [4.62, -4.74, -3.6], [4.27, -4.98, 14.07], [2.17, -1.28, 2.04], [2.19, -1.23, 8.48], [2.15, -1.24, -10.35], [2.19, -1.16, -3.61], [2.19, -1.29, 14.02], [0.03, 2.49, 1.99], [0.01, 2.4, 8.4], [-0.04, 2.5, -10.37], [0.02, 2.57, -3.62], [0.17, 2.37, 14.18], [0.04, 0.03, 12.41], [0.05, 0.09, 18.9], [0.02, 0.0, 0.02], [0.02, -0.02, 6.69], [-0.03, 0.19, 24.49], [-2.13, 6.22, 2.05], [-1.97, 6.17, 8.49], [-1.95, 6.11, -10.09], [-2.19, 6.16, -3.81], [-2.1, 6.19, 14.12], [-4.29, 9.9, 1.89], [-4.21, 10.1, 8.49], [-4.22, 10.1, -10.17], [-4.21, 9.85, -3.64], [-4.25, 9.94, 14.11]]}}, "notes_on_the_results": {"doubts": ["At 22.6 eV the interstitial went so far that it ends nearer a periodic image of its vacancy than the vacancy itself."]}, "run_times": ["r²SCAN+rVV10 relaxation of the crystal's own cell in VASP (5 atoms): 5,179 s on 16 vCPUs (AMD EPYC).", "r²SCAN relaxation in VASP (140 atoms): 598 s on 32 vCPUs (AMD EPYC).", "a leg of a r²SCAN trajectory in VASP, 22 runs (140 atoms): 960 to 3,830 s each on 32 vCPUs (AMD EPYC, Intel Xeon).", "r²SCAN relaxation after a trajectory, in VASP, 3 runs (140 atoms): 617 to 1,396 s each on 32 vCPUs (AMD EPYC, Intel Xeon).", "single points in VASP (r²SCAN, PBEsol, RPBE), 3 runs (140 atoms): 188 to 288 s each on 32 vCPUs (AMD EPYC, Intel Xeon).", "single point in VASP (r²SCAN), 7 runs (140 atoms): 463 to 5,052 s each on 32 vCPUs (AMD EPYC, Intel Xeon).", "single points in VASP (r²SCAN, HSE06), 3 runs (140 atoms): 3,603 to 4,995 s each on 32 vCPUs (AMD EPYC).", "r²SCAN single point in VASP, with Bader's charges by critic2 (140 atoms): 302 s on 32 vCPUs (Intel Xeon)."]}